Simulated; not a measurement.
{"material": "amorphous SiO₂/largely crystalline HfO₂ with an oxide layer of 75% Tm and 25% Po", "family": "dipole layers between amorphous silica and largely crystalline hafnia", "design": {"dopant": "Po", "codopant": "Tm", "share": 75}, "added_cations_1e14_per_cm2": {"Po": 1.81, "Tm": 5.44}, "method": "Learned potentials made this structure. NEP89 quenched the two films, and PET-MAD relaxed them, and then, with every mass set to 25 u, melted the middle of the stack at 5000 K, held it at 3200 K for 4.5 ps, cooled it to 1400 K in 9 ps and then to 100 K, and relaxed it. r²SCAN in our DFT code at 500 eV (PAW, Γ point, dipole correction) then relaxed it for up to 12 steps, towards 0.12 eV/Å. Atoms tagged 0 stayed where the potentials put them, and those tagged 2 moved as one body. The undoped stacks' and crystalline oxides' values were calculated beforehand in our DFT code, with the same PAW files. A threshold shift is the vacuum step of a blank, which is the same stack with a layer of HfO₂, less this stack's. The learned potential is poor for open 4f shells, so it melted Lu in place of Tm, and only the DFT relaxation tells the two apart. There Tm is trivalent, with its 4f electrons held in the core, so their levels are left out of the gap.", "check_against_measurements": "This method missed its check: for six elements, differences between mean shifts were 0.32 V off, where 0.25 was allowed and predicting no change gives 0.44. That supports a large change's direction, and not its size. The other quantities are unchecked. No measured shift was compared for Po. No measured shift was compared for Tm.", "limits": "There is no silicon channel, gate metal or fixed charge, and the layer was put at the interface by hand. The potentials have no explicit long-range electrostatics. PET-MAD's energies favour large dipoles more than r²SCAN's do, so it probably exaggerates differences between layers. The slab's free faces can set its gap. The melt's height is fixed by an assumed volume for each oxide, which the added thickness mostly repeats.", "note": "This is one small glass. Its step scatters from glass to glass by 0.6 to 1.2 V, depending on the layer, so only the mean of many is a prediction. A state's shares are as our DFT code divides it among the atoms, and another division would give other shares.", "caution": "Some of these results are doubtful; see the notes after them.", "zero_of_the_shifts": "The blank only adds HfO₂ to HfO₂, which should shift nothing, yet its vacuum step lies 0.26 ± 0.05 V from that of the stack with no layer, for an unknown cause. So the zero of these shifts is unsure by about that much, and those from the blank were mostly more negative than the measured ones.", "threshold_shift_of_all_cells_V": {"mean": -0.529, "standard_error": 0.073, "cells": 125, "mean_from_the_stack_with_no_layer": -0.262}, "r2SCAN": {"vacuum_step_hafnia_less_silica_eV": -0.618, "slab_gap_eV": 3.407, "highest_filled_state_shares": {"Si": 0.0, "O": 0.96, "Hf": 0.04, "Tm": 0.0, "Po": 0.0}, "lowest_empty_state_shares": {"Si": 0.01, "O": 0.46, "Hf": 0.05, "Tm": 0.01, "Po": 0.46}, "threshold_shift_V": -1.357, "largest_force_left_eV_per_angstrom": 0.026, "dopants": {"Po": {"effective_coordination_number": 3.97, "oxygen_bond_angstrom": 2.121, "share_of_its_oxygens_on_Si": 0.33, "share_of_its_oxygens_on_Hf": 0.78}, "Tm": {"effective_coordination_number": 4.89, "oxygen_bond_angstrom": 2.201, "share_of_its_oxygens_on_Si": 0.5, "share_of_its_oxygens_on_Hf": 0.62}}, "Si_O_Si_bridges": 41, "oxygens_on_one_Si": 14, "O_O_bonds": 0}, "structure_from_the_learned_potentials": {"cell_angstrom": [10.5, 10.5, 29.0], "elements": "Si Si O O O Si O Si Si O O Si O O Si O O O O O O Si O O Si Si Si Si O O O Si O O O O Si O Si O O O O O Si O O O Si O O Si O Si O O Si O O O Si O Si O O O O O Si O Si O O O O Hf O Hf O Hf O O Hf O Hf Hf O O Hf O O O Hf O Hf O Hf O O O Hf O Hf O Hf Hf O Hf O O O O O O O O O O O O Hf O O O O Hf Hf O O Hf O O O Hf Hf Hf O Hf O O Hf O O O O O Tm Tm Tm O O Po O Po O O O O O O Tm Tm Tm O O", "tags": "011011000100011110110110101111011001110111111100100100111010000011000100212111112222122221121212211111221112212111212121221212121222212221112211111111111111111111111", "positions_angstrom": [[5.265, 9.789, 6.127], [7.48, 5.845, 9.177], [2.997, 9.458, 11.92], [4.364, 3.748, 6.532], [8.527, 5.305, 10.281], [1.138, 5.944, 12.01], [2.082, 4.79, 7.183], [4.171, 7.804, 8.141], [0.012, 1.104, 6.854], [7.305, 6.832, 12.775], [4.382, 6.175, 7.86], [0.307, 8.926, 5.863], [2.952, 1.602, 7.337], [0.604, 2.811, 15.229], [0.062, 8.575, 10.686], [8.037, 0.929, 11.957], [8.23, 3.469, 12.772], [5.263, 8.869, 7.505], [9.23, 2.795, 10.432], [10.178, 9.896, 11.505], [6.665, 4.502, 8.653], [6.22, 7.294, 11.608], [1.782, 2.92, 9.094], [0.81, 10.486, 5.966], [9.352, 0.212, 12.642], [8.231, 9.89, 6.1], [2.832, 9.382, 10.317], [3.669, 2.931, 13.76], [3.54, 3.585, 15.224], [4.988, 2.034, 13.562], [0.596, 0.721, 8.352], [3.986, 8.943, 15.786], [0.472, 7.466, 11.839], [3.448, 6.298, 5.492], [4.139, 8.991, 5.201], [0.267, 4.759, 11.355], [0.934, 1.651, 14.158], [6.589, 2.783, 10.759], [2.056, 1.378, 8.67], [4.975, 6.27, 11.921], [9.37, 8.153, 9.696], [0.497, 0.79, 17.678], [6.599, 6.932, 10.032], [7.339, 1.756, 17.976], [9.782, 4.301, 10.17], [9.106, 9.668, 13.848], [1.498, 8.148, 5.072], [10.365, 4.466, 8.659], [8.023, 2.496, 11.494], [6.758, 9.815, 5.441], [2.825, 8.132, 7.282], [5.762, 3.487, 9.55], [8.307, 6.558, 7.952], [2.994, 7.885, 5.675], [3.927, 8.338, 9.654], [2.885, 0.423, 9.699], [3.922, 5.142, 11.445], [8.932, 0.849, 6.491], [1.398, 8.806, 9.842], [9.318, 9.075, 5.174], [3.603, 5.219, 6.752], [0.397, 2.699, 6.744], [4.455, 2.186, 7.139], [5.073, 0.924, 6.302], [4.504, 4.297, 10.183], [2.531, 5.917, 11.151], [5.297, 2.321, 8.538], [10.45, 8.149, 7.281], [1.056, 3.74, 7.852], [3.705, 4.152, 12.682], [9.045, 8.014, 8.111], [8.076, 9.159, 7.533], [2.034, 5.625, 23.868], [2.365, 1.984, 13.441], [9.03, 5.625, 23.865], [9.951, 9.786, 16.129], [5.954, 5.924, 15.527], [10.476, 8.291, 19.747], [8.967, 9.486, 20.319], [7.456, 0.547, 19.766], [9.023, 2.815, 23.924], [2.028, 0.374, 23.874], [0.281, 1.666, 23.502], [0.284, 0.413, 21.919], [9.436, 2.339, 17.642], [9.036, 9.504, 22.405], [9.034, 0.376, 23.876], [0.28, 3.139, 22.116], [3.782, 6.914, 23.501], [10.283, 1.484, 13.031], [7.316, 6.764, 17.934], [5.531, 8.064, 23.928], [7.414, 5.68, 19.809], [5.527, 0.374, 23.861], [1.756, 7.561, 17.182], [7.289, 0.407, 21.918], [2.032, 4.252, 22.397], [0.482, 3.165, 18.86], [2.163, 4.576, 20.325], [2.754, 1.548, 18.976], [5.592, 2.883, 18.687], [5.87, 1.671, 20.138], [9.027, 4.25, 22.399], [7.268, 5.661, 21.919], [0.272, 4.998, 19.689], [5.777, 7.985, 18.204], [5.487, 8.71, 16.265], [5.524, 4.254, 22.401], [2.034, 2.817, 23.925], [1.641, 5.685, 16.588], [2.032, 8.067, 23.927], [6.988, 3.505, 15.516], [5.605, 6.847, 19.891], [9.32, 1.418, 19.519], [7.286, 8.385, 22.116], [3.051, 9.612, 17.009], [5.527, 5.622, 23.879], [9.277, 6.639, 19.715], [3.77, 0.405, 21.913], [9.429, 4.345, 17.03], [5.532, 9.496, 22.398], [5.524, 2.815, 23.925], [8.562, 5.537, 14.751], [3.783, 8.381, 22.108], [3.189, 7.554, 15.447], [3.776, 1.665, 23.495], [3.879, 5.602, 19.683], [3.779, 3.129, 22.1], [6.298, 9.545, 19.204], [7.281, 6.914, 23.503], [0.284, 8.385, 22.106], [0.286, 5.662, 21.914], [7.274, 3.135, 22.106], [0.84, 1.102, 19.731], [0.284, 6.918, 23.497], [2.033, 9.503, 22.399], [3.786, 5.658, 21.917], [7.605, 5.202, 16.618], [5.456, 4.371, 20.287], [3.834, 7.038, 18.01], [7.277, 1.668, 23.497], [9.037, 8.065, 23.928], [7.05, 4.275, 18.338], [4.135, 4.349, 18.097], [8.932, 1.126, 16.073], [3.689, 9.779, 14.446], [7.324, 8.54, 14.462], [6.734, 1.397, 15.784], [4.925, 10.492, 12.865], [1.058, 0.136, 14.8], [5.966, 8.821, 11.997], [6.896, 4.804, 13.71], [1.49, 9.688, 20.152], [2.805, 1.298, 17.005], [0.132, 8.714, 17.838], [1.344, 6.768, 19.117], [4.878, 1.602, 17.12], [8.938, 4.298, 20.34], [0.65, 8.158, 15.493], [6.402, 10.381, 14.356], [3.866, 5.397, 16.214], [1.807, 8.704, 13.814], [0.224, 4.878, 15.222], [8.285, 8.835, 16.254], [1.301, 5.86, 13.591]]}, "structure_after_r2SCAN": {"cell_angstrom": [10.5, 10.5, 29.0], "elements": "Si Si O O O Si O Si Si O O Si O O Si O O O O O O Si O O Si Si Si Si O O O Si O O O O Si O Si O O O O O Si O O O Si O O Si O Si O O Si O O O Si O Si O O O O O Si O Si O O O O Hf O Hf O Hf O O Hf O Hf Hf O O Hf O O O Hf O Hf O Hf O O O Hf O Hf O Hf Hf O Hf O O O O O O O O O O O O Hf O O O O Hf Hf O O Hf O O O Hf Hf Hf O Hf O O Hf O O O O O Tm Tm Tm O O Po O Po O O O O O O Tm Tm Tm O O", "tags": "011011000100011110110110101111011001110111111100100100111010000011000100212111112222122221121212211111221112212111212121221212121222212221112211111111111111111111111", "positions_angstrom": [[5.265, 9.789, 6.127], [7.49, 5.828, 9.166], [2.973, 9.385, 11.864], [4.364, 3.748, 6.532], [8.528, 5.279, 10.276], [1.137, 5.874, 11.936], [2.082, 4.79, 7.183], [4.171, 7.804, 8.141], [0.012, 1.104, 6.854], [7.309, 6.71, 12.696], [4.382, 6.175, 7.86], [0.307, 8.926, 5.863], [2.952, 1.602, 7.337], [0.707, 2.668, 15.1], [0.096, 8.524, 10.623], [8.078, 0.827, 11.833], [8.275, 3.348, 12.709], [5.263, 8.869, 7.505], [9.223, 2.739, 10.336], [10.271, 9.859, 11.425], [6.665, 4.502, 8.653], [6.209, 7.206, 11.58], [1.788, 2.919, 9.092], [0.81, 10.486, 5.966], [9.389, 0.13, 12.548], [8.231, 9.89, 6.1], [2.818, 9.351, 10.269], [3.698, 2.812, 13.646], [3.545, 3.409, 15.122], [5.06, 1.986, 13.426], [0.596, 0.721, 8.352], [4.016, 8.778, 15.676], [0.474, 7.386, 11.744], [3.448, 6.298, 5.492], [4.139, 8.991, 5.201], [0.253, 4.664, 11.354], [1.002, 1.501, 14.032], [6.604, 2.754, 10.738], [2.056, 1.378, 8.67], [4.944, 6.209, 11.91], [9.355, 8.138, 9.689], [0.501, 0.584, 17.51], [6.575, 6.891, 10.0], [7.336, 1.558, 17.837], [9.766, 4.254, 10.15], [9.11, 9.561, 13.717], [1.498, 8.148, 5.072], [10.365, 4.466, 8.659], [8.05, 2.406, 11.424], [6.758, 9.815, 5.441], [2.825, 8.132, 7.282], [5.782, 3.473, 9.541], [8.307, 6.558, 7.952], [2.994, 7.885, 5.675], [3.948, 8.33, 9.647], [2.877, 0.4, 9.686], [3.904, 5.086, 11.402], [8.932, 0.849, 6.491], [1.416, 8.735, 9.75], [9.318, 9.075, 5.174], [3.603, 5.219, 6.752], [0.397, 2.699, 6.744], [4.455, 2.186, 7.139], [5.073, 0.924, 6.302], [4.51, 4.266, 10.148], [2.517, 5.844, 11.063], [5.297, 2.321, 8.538], [10.45, 8.149, 7.281], [1.056, 3.74, 7.852], [3.668, 4.074, 12.616], [9.045, 8.014, 8.111], [8.076, 9.159, 7.533], [2.021, 5.366, 23.684], [2.438, 1.814, 13.292], [9.017, 5.366, 23.681], [9.99, 9.655, 16.016], [5.97, 5.756, 15.385], [10.454, 8.041, 19.596], [8.952, 9.244, 20.135], [7.445, 0.328, 19.613], [9.01, 2.557, 23.74], [2.016, 0.116, 23.69], [0.268, 1.408, 23.318], [0.272, 0.154, 21.735], [9.435, 2.159, 17.538], [9.024, 9.245, 22.221], [9.022, 0.118, 23.692], [0.267, 2.881, 21.932], [3.769, 6.656, 23.316], [10.314, 1.403, 12.938], [7.315, 6.592, 17.797], [5.518, 7.806, 23.744], [7.408, 5.454, 19.65], [5.514, 0.116, 23.677], [1.769, 7.404, 17.068], [7.277, 0.149, 21.734], [2.02, 3.994, 22.213], [0.506, 2.918, 18.691], [2.147, 4.346, 20.142], [2.759, 1.298, 18.85], [5.586, 2.664, 18.532], [5.862, 1.451, 19.976], [9.014, 3.992, 22.215], [7.255, 5.402, 21.734], [0.26, 4.761, 19.494], [5.756, 7.775, 18.094], [5.515, 8.516, 16.142], [5.512, 3.996, 22.217], [2.021, 2.558, 23.741], [1.668, 5.532, 16.432], [2.019, 7.808, 23.742], [7.03, 3.368, 15.369], [5.59, 6.609, 19.743], [9.329, 1.177, 19.369], [7.273, 8.127, 21.932], [3.077, 9.415, 16.906], [5.514, 5.364, 23.695], [9.257, 6.394, 19.551], [3.757, 0.147, 21.729], [9.468, 4.209, 16.932], [5.52, 9.238, 22.213], [5.512, 2.556, 23.741], [8.6, 5.413, 14.637], [3.77, 8.123, 21.924], [3.222, 7.393, 15.302], [3.764, 1.407, 23.31], [3.86, 5.366, 19.522], [3.766, 2.87, 21.916], [6.261, 9.322, 19.11], [7.268, 6.656, 23.318], [0.272, 8.127, 21.922], [0.273, 5.404, 21.729], [7.262, 2.876, 21.922], [0.844, 0.844, 19.589], [0.272, 6.66, 23.312], [2.021, 9.244, 22.215], [3.773, 5.4, 21.733], [7.63, 5.05, 16.496], [5.444, 4.131, 20.109], [3.817, 6.832, 17.868], [7.264, 1.41, 23.312], [9.024, 7.806, 23.744], [7.036, 4.077, 18.152], [4.126, 4.139, 17.928], [8.964, 1.006, 15.924], [3.715, 9.648, 14.366], [7.329, 8.412, 14.353], [6.768, 1.257, 15.653], [4.914, 10.416, 12.783], [1.103, -0.008, 14.665], [5.957, 8.726, 11.969], [6.936, 4.668, 13.627], [1.49, 9.435, 19.972], [2.802, 1.102, 16.897], [0.127, 8.524, 17.708], [1.33, 6.546, 18.958], [4.859, 1.408, 16.95], [8.923, 4.04, 20.137], [0.672, 8.023, 15.381], [6.405, 10.259, 14.238], [3.872, 5.241, 16.079], [1.852, 8.495, 13.721], [0.242, 4.723, 15.106], [8.308, 8.731, 16.136], [1.338, 5.839, 13.514]]}, "notes_on_the_results": {"known_limit": "Where our DFT code holds a lanthanide's 4f shell in the core, it uses pslibrary's PAW files with an added f projector. That projector was set by agreement with VASP, so a repeat in VASP isn't wholly independent. "}, "run_times": ["melt and quench of 2 cells with the learned potential PET-MAD, 64 runs (165 atoms): 2,279 to 7,648 s each on 4 vCPUs (AMD EPYC, Intel Xeon).", "r²SCAN relaxation in our DFT code, 127 runs (165 atoms): 363 to 1,879 s each on 16 vCPUs (AMD EPYC, Intel Xeon).", "HSE06 single point in our DFT code, 4 runs (165 atoms): 775 to 1,304 s each on 16 vCPUs (AMD EPYC, Intel Xeon)."]}